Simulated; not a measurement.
{"formula": "Ca3Co2O7", "space_group": "Cmc2_1", "property": "a calculation that gave no result", "of": {"calculation": "magnetocrystalline anisotropy", "settings": {"functional": "r2SCAN", "self-consistent": false}}, "method": {"name": "magnetocrystalline anisotropy, for the crystal as relaxed in r²SCAN+U (U = 2.3 eV on Co)", "program": "dft"}, "notes": ["The remaining notes are on the crystal's structure and ground state.", "In our tests on oxides, the gap in r²SCAN with a U missed measured ones by 0.5 eV on average, and was about as often too wide as too narrow.", "r²SCAN+U can choose the wrong magnetic order, or give one to a crystal that really has none."], "structure": {"cell": {"a": 19.208, "b": 5.178, "c": 5.248}, "sites": [["Ca", "4a", 0, 0.2445, 0], ["Ca", "8b", 0.186, 0.2469, 0.0775], ["Co", "8b", 0.0972, 0.2497, 0.5409], ["O", "4a", 0, 0.314, 0.5539], ["O", "8b", 0.0847, 0.0418, 0.2435], ["O", "8b", 0.1088, 0.4602, 0.8371], ["O", "8b", 0.1946, 0.2105, 0.5423]], "relaxed_in": "r²SCAN+U (U = 2.3 eV on Co)", "starting_structure": "a calculated one from the Materials Project"}, "ground_state": {"method": "r²SCAN+U", "program": "dft", "energy_above_hull_meV_per_atom": 83, "magnetic_order": "antiferromagnetic"}, "notes_on_the_results": {"notes": ["The anisotropy is not settled, since the spins' response to spin–orbit coupling comes out unstable. An unstable response may be the method's fault, or the calculated collinear order may be no minimum."]}, "run_times": {"this_calculation": ["r²SCAN single point with force-theorem magnetic anisotropy, stopped by an error, 3 runs (24 atoms, 72 k-points, spin-polarised): 2.3 to 4.3 min each on 16 vCPUs (AMD EPYC), summing to 8.9 min."]}}